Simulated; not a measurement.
{"formula": "HgIn2S4", "space_group": "Fd-3m", "property": "relaxed structure and ground state", "method": {"name": "PBEsol", "program": "dft", "in_general": "The crystal is relaxed with density functional theory in a plane-wave PAW code, using PBEsol, a GGA functional, with spin. DFT starts from a learned potential's guess (PET-MAD or PET-OMat) where that lies near the starting structure, and from the starting structure too where the guess goes far. A few collinear magnetic orders are tried wherever a moment survives, and the relaxation keeps the starting symmetry unless such an order lowers it. All this is at 0 K, for perfectly ordered crystals, without zero-point energy, spin–orbit coupling, a Hubbard U or long-range dispersion forces."}, "values": {"volume_Å3_per_atom": 22.96, "density_g_per_cm3": 5.77, "formation_energy_eV_per_atom": -0.51, "band_gap_eV": 0.46, "least_direct_gap_eV": 0.72, "magnetic_order": "none"}, "structure": {"origin_choice": 2, "cell": {"a": 10.873}, "sites": [["Hg", "8a", 0.125, 0.125, 0.125], ["In", "16d", 0.5, 0.5, 0.5], ["S", "32e", 0.2598, 0.2598, 0.2598]], "relaxed_in": "PBEsol", "starting_structure": "a measured one from the Crystallography Open Database", "before_relaxation": {"space_group": "Fd-3m", "origin_choice": 2, "cell": {"a": 10.812}, "sites": [["Hg", "8a", 0.125, 0.125, 0.125], ["In", "16d", 0.5, 0.5, 0.5], ["S", "32e", 0.263, 0.263, 0.263]]}}, "measured": ["Measured at an unlisted temperature: a = 10.812 Å (Hahn and Klingler, Zeitschrift für anorganische und allgemeine Chemie, 1950; COD 9012324). The relaxed volume is 1.7% larger. In the measured cell, the relaxed fractional coordinates put every atom within 0.06 Å of its measured place."], "notes_on_the_results": {"notes": ["Relaxed HgIn₂S₄: space group Fd-3m, 14 atoms in the primitive cell, 22.96 Å³ per atom, 5.77 g/cm³", "Neighbours: Hg has 4 S at 2.54 Å [HgS₄ tetrahedron]. In has 6 S at 2.62 Å [InS₆ octahedron, angles 85 to 95°]. S has 1 Hg at 2.54 Å and 3 In at 2.62 Å. The shortest In–In distance is 3.84 Å.", "Formation energy: −0.510 eV per atom, from solid Hg (space group R-3m), tetragonal In (space group I4/mmm) and orthorhombic S₈ (space group Fddd).", "Magnetism: no moments survive from a start with parallel spins.", "Band gap (PBEsol): 0.46 eV, indirect, from a point near k = (0.56, 0.56, 0) to Γ. The least direct gap is 0.72 eV, at Γ. Here k is in the reciprocal axes of the conventional cell."]}, "run_times": {"this_calculation": ["PBEsol single point, 3 runs (14 atoms): from 8 s (3×3×3 k-mesh, spin-polarised) to 10 s (5×5×5 k-mesh) on 4 vCPUs (Intel Xeon), summing to 27 s.", "PBEsol relaxation (14 atoms, 4×4×4 k-mesh, 5 steps): 12 s on 4 vCPUs (Intel Xeon).", "PBEsol single point with band energies, 2 runs (14 atoms, 4×4×4 k-mesh): 10 s (bands at 9 k-points) and 17 s (bands at 33 k-points) on 4 vCPUs (Intel Xeon).", "Together these used 4.4 vCPU-minutes."]}}